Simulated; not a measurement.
{"formula": "ZnSO4", "space_group": "Cmcm", "property": "band gap under pressure", "method": {"name": "r²SCAN, from cells of slightly less and more volume with the shape and atoms relaxed, at 0 K", "program": "dft", "known_error": "In our tests of r²SCAN on nine mostly stiff crystals without moments, the gap's dE/d ln V was on average 1.0 eV from the measured one and its dE/dP 7 meV per GPa, though a soft crystal's error per GPa can be many times that."}, "notes": ["The remaining notes are on the crystal's structure and ground state.", "The gap in r²SCAN is typically 20 to 30% too narrow, by our tests."], "structure": {"cell": {"a": 5.22, "b": 7.867, "c": 6.483}, "sites": [["Zn", "4a", 0, 0, 0], ["S", "4c", 0, 0.3501, 0.25], ["O", "8f", 0, 0.2488, 0.0612], ["O", "8g", 0.2328, 0.4621, 0.25]], "relaxed_in": "r²SCAN", "starting_structure": "a calculated one from the Alexandria database"}, "values": {"gap_slope_with_pressure_meV_per_GPa": 50.1, "gap_slope_with_log_volume_eV": -3.73, "least_direct_gap_slope_with_log_volume_eV": -5.88, "hydrostatic_bulk_modulus_GPa": 74.4}, "ground_state": {"method": "r²SCAN", "program": "dft", "energy_above_hull_meV_per_atom": 0, "band_gap_eV": 4.54, "magnetic_order": "none"}, "notes_on_the_results": {"notes": ["With 2% less and more volume (steps of 0.02 in ln V), and the shape and atoms relaxed, the pressure changes by +1.58 and −1.40 GPa, which is a bulk modulus of 74.4 GPa. Each 1% of volume changes a by 0.11%, b by 0.33% and c by 0.56%.", "The r²SCAN gap changes by +78 meV when squeezed and by −71 meV when stretched, so dE/d ln V is −3.73 eV and dE/dP is 50.1 meV per GPa.", "The least direct gap changes by +118 meV when squeezed and by −117 meV when stretched, so its dE/d ln V is −5.88 eV and its dE/dP is 79.0 meV per GPa."]}, "run_times": {"this_property": ["r²SCAN relaxation in a fixed cell, 6 runs (12 atoms, 320 k-points): from 4 s (2 steps) to 10 s (5 steps) on 16 vCPUs, summing to 39 s.", "r²SCAN single point with band energies, 3 runs (12 atoms, bands at 54 k-points): from 12 s (72 k-points) to 12 s (60 k-points) on 4 vCPUs (Intel Xeon), summing to 36 s.", "Together these used 13 vCPU-minutes."]}}